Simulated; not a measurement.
{"formula": "Pd3Au2In3", "space_group": "P6_3/mcm", "property": "Mössbauer parameters", "of": {"nucleus": "197Au"}, "method": {"name": "r²SCAN", "program": "dft", "known_error": "Those of linear gold(I) were 11 to 38% too small, and those of square-planar gold(III) up to 1.9 mm/s off, most of all where the measured one is near zero."}, "notes": ["Spin–orbit coupling is left out, which can move the gradients at and beside Au and In. In our tests it moved some heavy elements' by next to nothing, and Bi's in Bi₂Se₃ by over half."], "structure": {"cell": {"a": 7.98, "c": 5.443}, "sites": [["Pd", "6g", 0.3729, 0, 0.25], ["Au", "4d", "1/3", "2/3", 0], ["In", "6g", 0.7272, 0, 0.25]], "relaxed_in": "r²SCAN", "starting_structure": "a calculated one from the Alexandria database"}, "values": {"sites": {"Au": {"isomer_shift_mm_per_s": null, "quadrupole_splitting_mm_per_s": -1.52, "Vzz_1e21_V_per_m2": -14.4, "asymmetry": 0, "Vzz_axis": "along c (towards a neighbouring Au)"}}}, "ground_state": {"method": "r²SCAN", "program": "dft", "energy_above_hull_meV_per_atom": 86, "magnetic_order": "none"}, "notes_on_the_results": {"notes": ["The parameters are for atoms at rest. Velocities are for the γ ray of 77.3 keV. The splitting has the sign of eQVzz, for the ground level's tabulated quadrupole moment Q of +547 mb (Stone, IAEA, INDC(NDS)-0833, 2021).", "At Au the isomer shift comes out as +0.58 mm/s.", "By Löwdin's projections in the DFT code, Au's d orbitals hold 9.71 electrons, and dxy + dx²−y² − (dxz + dyz)/2 − dz² is +0.01, with z along the axis of Vzz. These counts move charge from anions to cations, so they compare only between sites with like neighbours, and to about 0.03 electron. A positive imbalance makes Vzz more positive, but uneven p orbitals, which aren't counted, often outweigh it.", "The isomer shift is against a source in Pt, from the density at the nucleus by a straight line that is fitted to the measured shifts of 12 sites. It misses those by nearly a fifth of their range, so the shift isn't given as a value."]}, "run_times": {"this_property": ["r²SCAN single point with electric field gradients (16 atoms, 768 k-points): 71 s on 4 vCPUs (Intel Xeon).", "r²SCAN single point with electric field gradients on a coarser k-mesh as a check (16 atoms, 441 k-points): 56 s on 4 vCPUs (Intel Xeon).", "r²SCAN single point (16 atoms, 441 k-points): 84 s on 4 vCPUs (Intel Xeon).", "Together these used 14 vCPU-minutes."]}}